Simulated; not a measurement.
{"formula": "Pt3CuAu2", "space_group": "P-3m1", "property": "optical response and colour of a metal", "method": {"name": "r²SCAN", "program": "dft", "known_error": "In our tests on 21 metals, its reflectance near 633 nm missed the measured one by 4 percentage points in the median, but by 19 to 28 in copper, TiN and AuAl₂, and in an earlier test by 38 in VN."}, "notes": ["The spectrum is that of independent particles, without local fields or spin–orbit coupling. The free electrons' damping isn't calculated, but taken as 0.1 eV. The transitions between bands are smeared by 0.1 eV, and their lifetimes, which would smooth peaks and dips, are left out.", "A reflectance is a flat surface's at normal incidence, and the colour is that of its mirror reflection in daylight. They and ε are means over polarisations. The film is free-standing and has that mean ε, and the sunlight is AM1.5G. The sphere is far smaller than the wavelength, and a value for a range is a mean over photon energy.", "r²SCAN puts the filled d bands of Au too high, so any transitions from them begin too low, in a true metal by some tenths of an eV.", "The lowest plasmon is taken as the first energy at which ε₁ rises through zero with an ε₂ under 2, or under 5 if that zero is sharp."], "structure": {"cell": {"a": 2.793, "c": 13.706}, "sites": [["Pt", "1a", 0, 0, 0], ["Pt", "2d", "1/3", "2/3", 0.3503], ["Cu", "1b", 0, 0, 0.5], ["Au", "2d", "1/3", "2/3", 0.8255]], "relaxed_in": "r²SCAN", "starting_structure": "a calculated one from the Open Quantum Materials Database"}, "values": {"unscreened_plasma_energy_of_free_electrons_eV": 6.89, "least_unscreened_plasma_energy_over_polarisations_eV": 5.78, "polarisation_of_plasmon_and_onset": "across c", "lowest_plasmon_eV": null, "interband_onset_eV": null, "reflectance_percent": {"450 nm": 60, "550 nm": 65, "633 nm": 68, "650 nm": 68}, "permittivity_at_633_nm": {"ε1": -12, "ε2": 19}, "interband_ε2": {"0.5 eV": 56, "0.75 eV": 50, "1 eV": 34, "1.25 eV": 26, "1.5 eV": 22, "2 eV": 18, "3 eV": 10, "5 eV": 5.2}, "plasmonic_quality_−ε1/ε2_at_633_nm": 0.65, "colour_CIELAB": {"L*": 85, "a*": 0, "b*": 5, "C*": 5}, "sunlight_absorbed_by_an_opaque_piece_percent": 29, "daylight_through_a_10_nm_film_percent": 24, "width_of_hyperbolic_range_eV": 0.0, "absorption_of_a_small_sphere_in_water_um2_per_um3": {"400 to 700 nm": 18, "700 to 1350 nm": 3.8}, "mean_interband_ε2_from_800_to_2500_nm": 36}, "ground_state": {"method": "r²SCAN", "program": "dft", "energy_above_hull_meV_per_atom": 48, "magnetic_order": "none"}, "notes_on_the_results": {"notes": ["The free electrons' plasma energy is 6.89 eV (7.4 across c and 5.8 along c). The plasmon is given for light polarised across c, where the crystal conducts best. That polarisation's ε₁ first rises through zero at 5.33 eV, but with an ε₂ of 5.3 that is too damped to count as a plasmon. That polarisation has no plasmon up to 24 eV.", "For light polarised across c, the ε₂ of the transitions between bands is already over 1 at 0.3 eV, the lowest energy that is looked at, so no onset is given.", "At 633 nm, depending on the polarisation, it reflects 69% across c and 65% along c, a contrast of 4 points.", "The absorption of a small sphere of it in water has no strong, clear peak between 0.5 and 5 eV, but rises to 77 μm² per μm³ by 5 eV. The sphere's plasmon needs ε₁ near −3.5 and a small ε₂.", "From 5.10 eV to 5.33 eV, ε₁ is negative for one polarisation and positive for another. But to count as hyperbolic it has to be larger in size than ε₂ in both, and no such range is 0.05 eV wide. Within that stretch it comes nearest at 5.19 eV, where ε is −0.22 + 5.2i across c and 0.19 + 4.9i along c."]}, "run_times": {"this_property": ["r²SCAN single point with independent-particle optics (6 atoms, 882 k-points, 104 bands, k·p interpolation between the k-points): 88 s on 4 vCPUs (AMD EPYC)."]}}